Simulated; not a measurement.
{"formula": "Eu3Ni4Ga4", "space_group": "I-43m", "property": "Bader charges", "method": {"name": "r²SCAN, with Bader's analysis of the density", "program": "our DFT code", "known_error": "In our tests on over 100 crystals, our DFT code's and VASP's mean charges of an element differed by 0.01 e in the median, and by about 0.3 e at most, in perchlorates, where our DFT code's match a calculation with all the electrons."}, "notes": ["A Bader charge is not an oxidation state: in a salt it's usually smaller, and in an alloy it also counts how the atoms share the space.", "Our own script averages the atoms' charges, and gives any maximum of the density on a bond between two like atoms of a non-metal or metalloid to those atoms.", "Electrons between the atoms, as in an electride, count as an atom's unless the density has a maximum there.", "The remaining notes are on the crystal's structure and ground state.", "r²SCAN puts Eu's filled 4f levels too high, which narrows the gap of a compound of divalent Eu or closes it, and its volume can be 5% too small.", "A non-collinear magnetic order, of which none was calculated, may be lower.", "r²SCAN can choose the wrong magnetic order in a metal."], "caution": "The crystal's structure or ground state is in some doubt; see the notes after the results.", "values": {"mean_charges_e": {"Eu": 1.24, "Ni": -0.56, "Ga": -0.37}, "mean_basin_volumes_Å3": {"Eu": 20.2, "Ni": 15.4, "Ga": 20.3}}, "structure": {"cell": {"a": 7.412}, "sites": [["Eu", "6b", 0, 0.5, 0.5], ["Ni", "8c", 0.121, 0.121, 0.121], ["Ga", "8c", 0.3038, 0.3038, 0.3038]], "relaxed_in": "r²SCAN", "starting_structure": "a measured one from the Crystallography Open Database"}, "ground_state": {"method": "r²SCAN", "program": "our DFT code", "energy_above_hull_meV_per_atom": 0, "magnetic_order": "antiferromagnetic", "kind_of_order_is_decided_in_this_method": false}, "notes_on_the_results": {"notes": ["The remaining notes are on the crystal's structure and ground state.", "The magnetic order is undecided, since the lowest states are too close to rank with confidence."]}, "run_times": {"this_property": ["Our DFT code, r²SCAN single point with Bader charges (22 atoms, 256 k-points, spin-polarised): 1.9 min on 16 vCPUs (AMD EPYC)."]}}